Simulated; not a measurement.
{"formula": "BaMg2P2", "space_group": "Fddd", "property": "effective masses", "method": {"name": "r²SCAN+rVV10 without spin–orbit coupling or phonons, as the bare bands' conductivity masses, averaged over each edge's carriers at 300 K", "program": "The DFT code and BoltzTraP2 26.3.1", "known_error": "In our tests against HSE06 with spin–orbit coupling, r²SCAN's mean masses were 8% off for the electrons of 12 semiconductors and 13% off for the holes of nine, which were mostly too light."}, "notes": ["A carrier's mass is the harmonic mean over directions.", "The distance to the next band is the least at one k-point, among the states within 0.1 eV of the edge.", "Coordinates of k are in the reciprocal axes of the conventional cell.", "The remaining notes are on the crystal's structure and ground state.", "The gap in r²SCAN+rVV10 is typically 20 to 30% too narrow, by our tests."], "values": {"electron_mass_mₑ": 0.34, "electron_masses_by_direction_mₑ": {"along a": 0.17, "along c": 0.56, "along b": 0.78}, "electron_density_of_states_mass_mₑ": 0.41, "effective_density_of_conduction_states_at_300_K_per_cm3": 6.6e+18, "conduction_bottom_at": "Γ", "distance_to_the_next_conduction_band_eV": 0.89, "hole_mass_mₑ": 0.57, "hole_masses_by_direction_mₑ": {"along a": 0.4, "along c": 0.45, "along b": 2.1}, "hole_density_of_states_mass_mₑ": 1.1, "effective_density_of_valence_states_at_300_K_per_cm3": 2.8e+19, "valence_top_at": "near k = (0, 0.44, 0)", "distance_to_the_next_valence_band_eV": 0.0}, "structure": {"origin_choice": 2, "cell": {"a": 8.371, "b": 10.764, "c": 11.177}, "sites": [["Ba", "8a", 0.125, 0.125, 0.125], ["Mg", "16g", 0.125, 0.125, 0.4933], ["P", "16f", 0.125, 0.4247, 0.125]], "relaxed_in": "r²SCAN+rVV10", "starting_structure": "a calculated one from the Alexandria database"}, "ground_state": {"method": "r²SCAN+rVV10", "program": "dft", "energy_above_hull_meV_per_atom": 57, "magnetic_order": "none"}, "notes_on_the_results": {"notes": ["The remaining notes are on the crystal's structure and ground state.", "The crystal lies 57 meV per atom above another structure of this formula, one from the Materials Project in space group P-3m1."]}, "run_times": {"this_property": ["r²SCAN+rVV10 single point with band energies, 2 runs (10 atoms, 36 k-points): 5 s (bands at 1 k-point) and 10 s (bands at 46 k-points) on 4 vCPUs (AMD EPYC).", "r²SCAN+rVV10 single point with band energies, 5 runs (10 atoms, 36 k-points): from 8 s (bands at 252 k-points) to 14 s (bands at 191 k-points) on 16 vCPUs (Intel Xeon), summing to 53 s.", "BoltzTraP2, band interpolation and Boltzmann transport (10 atoms, 5 bands, 722 irreducible k-points): 21 s on 4 vCPUs (AMD EPYC).", "Together these used 17 vCPU-minutes."]}}